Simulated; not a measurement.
{"formula": "UOs2Si2", "space_group": "I4/mmm", "property": "relaxed structure and formation energy", "method": {"name": "r²SCAN", "program": "dft", "known_error": "On compounds of Pa to Cm in our tests, with or without rVV10, it missed over 50 measured formation enthalpies by 0.07 to 0.08 eV per atom and 147 volumes by 2.2% on average."}, "notes": ["A learned potential took the relaxation's first steps, and DFT finished it. No distortion of lower symmetry was looked for, except any that an order of spins or orbitals brings, so the crystal may be unstable against one.", "The values with spin–orbit coupling rest on a further run, with no atom moved and the spins started along c. All the others leave it out. With Pa to Cm we haven't tested the coupling's effect on the formation energy, which can differ much between functionals.", "The hull is built from a list of measured and predicted phases of these elements, in the same method. Most of those were relaxed by a learned potential and then loosely by DFT, which in a few left the potential's cell as it was.", "In our tests the cohesive energies of 22 transition metals missed by 0.4 eV per atom on average, and a compound carries its elements' errors in proportion.", "In our tests the cohesive energies of Th to Cm missed by up to 1 eV per atom.", "The states at the Fermi level are averaged over about 0.1 eV.", "The formation energy is relative to α-U, hcp Os and diamond Si.", "Our list of phases has no other structure of this formula, so none was compared.", "A partly filled 5f shell has several states in r²SCAN, and a calculation can end in one that is up to 0.1 eV per atom above the lowest, with another gap and another ranking of the magnetic orders. In our tests, r²SCAN's volumes for metals with moments on uranium ran from 4% too small to 7% too large.", "The moments on uranium are the spins alone, without the orbital moment, which opposes the spin and is usually as large or larger. The real moments on uranium, and their order, may be quite different, and in many such metals they vanish.", "Uranium has no stable isotope, so this crystal is radioactive.", "DFT can miss strong correlation in the 5f bands of uranium, so the real states at the Fermi level may be quite different.", "r²SCAN can give a metal moments that are too large, or that the real one lacks, and can choose the wrong order."], "caution": "Some of these results are doubtful; see the notes after them.", "structure": {"cell": {"a": 4.176, "c": 9.56}, "sites": [["U", "2a", 0, 0, 0], ["Os", "4d", 0, 0.5, 0.25], ["Si", "4e", 0, 0, 0.3721]], "relaxed_in": "r²SCAN", "before_relaxation": {"source": "a calculated one from the Materials Project", "space_group": "I4/mmm", "cell": {"a": 4.179, "c": 9.551}, "sites": [["U", "2a", 0, 0, 0], ["Os", "4d", 0, 0.5, 0.25], ["Si", "4e", 0, 0, 0.3724]]}}, "values": {"formation_energy_eV_per_atom": -0.678, "energy_above_hull_meV_per_atom": 0, "cohesive_energy_eV_per_atom": 6.89, "band_gap_eV": 0.0, "states_at_fermi_level_per_eV_per_atom": 0.61, "unenhanced_sommerfeld_coefficient_mJ_per_K2_per_mol_of_atoms": 1.43, "density_g_per_cm3": 13.44, "volume_Å3_per_atom": 16.67, "magnetic_order": "antiferromagnetic", "kind_of_order_is_decided_in_this_method": true, "net_moment_μB_per_formula_unit": 0.0, "formation_energy_with_spin_orbit_eV_per_atom": -0.682, "band_gap_with_spin_orbit_eV": 0.0, "states_at_fermi_level_with_spin_orbit_per_eV_per_atom": 0.66, "dimensions_of_bonding": 3, "is_polar": false, "nearest_neighbours_Å": {"Os–Si": 2.39, "U–Os": 3.17}, "neighbours": {"U": "8 Os at 3.17 Å and 8 Si at 3.20 Å [2 more Si at 3.56 Å]", "Os": "4 Si at 2.39 Å, 4 Os at 2.95 Å and 4 U at 3.17 Å", "Si": "4 Os at 2.39 Å, 1 Si at 2.45 Å and 4 U at 3.20 Å [1 more U at 3.56 Å]"}, "lowest_mixture_of_other_formulas": [{"formula": "U4Os7Si6", "space_group": "Im-3m", "share_of_atoms": 0.85, "formation_energy_eV_per_atom": -0.607, "structure_is_by_analogy": true}, {"formula": "OsSi2", "space_group": "Cmce", "share_of_atoms": 0.15, "formation_energy_eV_per_atom": -0.479, "structure_is_from": "the Materials Project"}], "energy_above_that_mixture_meV_per_atom": -91}, "measured": ["Measured at an unlisted temperature: a = 4.121 Å and c = 9.648 Å (Philips Journal of Research 41, 55, 1986; COD 1537976). The relaxed volume is 1.8% larger. Only the cell is compared, since that entry's coordinates are uncertain.", "Measurements find no magnetic order (a Pauli paramagnet; quoted by Szlawska et al., Scientific Reports, 2023)."], "notes_on_the_results": {"notes": ["The relaxed crystal is itself among the listed phases, one from the Materials Project, and the Materials Project or the COD lists a sample in its space group.", "In its magnetic order, a distortion strains the crystal by up to 0.2%, which is averaged out in the structure that is given."]}, "run_times": {"relaxation_and_ground_state": ["r²SCAN single point, 7 runs: from 7 s (5 atoms, 512 k-points, light settings) to 1.7 min (10 atoms, 256 k-points, spin-polarised, light settings) on 4 vCPUs (AMD EPYC), summing to 4.7 min.", "r²SCAN single point, 3 runs (spin-polarised): from 20 s (10 atoms, 256 k-points, light settings) to 45 s (10 atoms, 576 k-points) on 16 vCPUs (AMD EPYC), summing to 99 s.", "r²SCAN relaxation (5 atoms, 512 k-points, spin-polarised, 6 steps): 76 s on 4 vCPUs (AMD EPYC).", "r²SCAN relaxation (10 atoms, 240 k-points, spin-polarised, 4 steps): 51 s on 16 vCPUs (AMD EPYC).", "r²SCAN single point with band energies (10 atoms, 576 k-points, bands at 240 k-points, spin-polarised): 67 s on 16 vCPUs (AMD EPYC).", "r²SCAN single point with density of states (10 atoms, 5×5×5 k-mesh, 10×10×10 k-mesh for the density of states, spin-polarised): 28 s on 16 vCPUs (AMD EPYC).", "r²SCAN+SOC single point with density of states (10 atoms, 5×5×5 k-mesh, 10×10×10 k-mesh for the density of states): 2.3 min on 16 vCPUs (AMD EPYC).", "Together these used 2.1 vCPU-hours."]}}